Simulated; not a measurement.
{"formula": "Ti3O5(OH)2", "space_group": "C2/m", "property": "the gap and the moments in HISS, a hybrid with two range separations", "method": {"name": "a middle-range hybrid, starting from the crystal as relaxed in r²SCAN+rVV10", "program": "dft", "run_in": "HISS", "in_general": "HISS has exact exchange only at middle range (Lucero et al., 2012). Spin–orbit coupling and zero-point motion are left out. Allowing for those, in our tests it usually beat HSE06 in main-group semiconductors above 1.5 eV (tetrahedral ones mostly within 0.3), copper and silver halides, and wide-gap ionic crystals, though there it stays too narrow. Narrower gaps were too wide, and transition-metal oxides' by up to 3 eV. The DFT code gives the levels and the moments, and our own scripts find the band edges among them.", "caveats": ["The authors of HISS fitted its three parameters partly to the band gaps of a small set of solids, and this crystal may have been among them."]}, "notes": ["The DFT code calculated the crystal as relaxed in r²SCAN+rVV10, with no atom moved, in HISS, which has exact exchange only at middle range, on PBE: at most 36%, where two electrons are 0.8 Å apart, and none where they meet or are far apart."], "values": {"band_gap_by_HISS_in_eV": 5.56, "excess_of_the_least_direct_gap_over_the_band_gap_by_HISS_in_eV": 0.06}, "structure": {"cell": {"a": 15.793, "b": 3.724, "c": 9.412, "beta": 98.29}, "sites": [["Ti", "4i", 0.1229, 0, 0.349], ["Ti", "4i", 0.1736, 0, 0.0172], ["Ti", "4i", 0.2286, 0, 0.7162], ["O", "4i", 0.0131, 0, 0.3581], ["O", "4i", 0.0779, 0, 0.1165], ["O", "4i", 0.133, 0, 0.8322], ["O", "4i", 0.1695, 0, 0.545], ["O", "4i", 0.2393, 0, 0.244], ["O", "4i", 0.2936, 0, 0.9545], ["O", "4i", 0.3467, 0, 0.6699], ["H", "4i", 0.0163, 0, 0.104], ["H", "4i", 0.044, 0, 0.6983]], "relaxed_in": "r²SCAN+rVV10", "starting_structure": "a calculated one from the Materials Project"}, "notes_on_the_results": {"notes": ["Band gap (HISS): 5.56 eV, indirect, from a point near k = (0.22, 0.13, 0.2) to the zone-boundary point k = (1, 0, 0). The least direct gap is 5.62 eV, at a point near k = (0.3, 0, 0.2). r²SCAN+rVV10's own gap is 3.54 eV, and its least direct gap is 3.59 eV. Here k is in the reciprocal axes of the conventional cell."]}, "run_times": {"this_calculation": ["HISS single point with band energies (24 atoms, 25 k-points, bands at 11 k-points): 4.0 min on 16 vCPUs (Intel Xeon)."]}}